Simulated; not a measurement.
{"formula": "Cs4La3CeTe8", "space_group": "R-3m", "property": "electric field gradients and quadrupole couplings", "method": {"name": "r²SCAN+rVV10", "program": "dft", "known_error": "In our tests on 74 crystals, none a known magnet or with a U, 83 quadrupole couplings lay typically 10% from the measured ones, but small ones can be far off, and in four salts with nearly degenerate d orbitals Fe's Mössbauer splittings were mostly 1.6 to 3 times too large."}, "notes": ["The gradients are for atoms at rest. Vzz is the tensor's principal value of largest size. A coupling is the size of eQVzz/h, for the isotope's tabulated quadrupole moment Q (Stone, IAEA, INDC(NDS)-0833, 2021). A site's number counts its element's sites in the structure's order.", "Spin–orbit coupling is left out, which can move the gradients at and beside Ce and Te. In our tests it moved some heavy elements' by next to nothing, and Bi's in Bi₂Se₃ by over half.", "The gradients are those of the magnetic state, whose order, uneven filling of the orbitals or slight distortion can give a site a gradient or an asymmetry that the structure's symmetry forbids. Where it makes a site's atoms differ, the largest is given. An NQR line leaves out the hyperfine field of that order, which would split it.", "The remaining notes are on the crystal's structure and ground state.", "r²SCAN leaves the 4f electron of trivalent Ce at the Fermi level, which can make an insulator a metal. A partly filled 4f shell has several states in r²SCAN, and a calculation can end in one that is up to 0.1 eV per atom above the lowest.", "r²SCAN+rVV10 can choose the wrong magnetic order, or give one to a crystal that really has none."], "caution": "The crystal's structure or ground state is in some doubt; see the notes after the results.", "values": {"sites": {"Cs1": {"Vzz_1e21_V_per_m2": -8.0, "asymmetry": 0.0, "isotope": "133Cs", "quadrupole_coupling_size_MHz": 0.663, "highest_NQR_line_MHz": 0.142}, "Cs2": {"Vzz_1e21_V_per_m2": -8.2, "asymmetry": 0.03, "isotope": "133Cs", "quadrupole_coupling_size_MHz": 0.68, "highest_NQR_line_MHz": 0.146}, "La": {"Vzz_1e21_V_per_m2": 2.22, "asymmetry": 0.11, "Vzz_axis": "along c", "isotope": "139La", "quadrupole_coupling_size_MHz": 11.0, "highest_NQR_line_MHz": 2.36}, "Ce": {"Vzz_1e21_V_per_m2": null}, "Te1": {"Vzz_1e21_V_per_m2": 0.47, "asymmetry": 0.0}, "Te2": {"Vzz_1e21_V_per_m2": 0.69, "asymmetry": 0.5}}}, "structure": {"cell": {"a": 9.439, "c": 26.554}, "sites": [["Cs", "3a", 0, 0, 0], ["Cs", "9e", 0.5, 0, 0], ["La", "9d", 0.5, 0, 0.5], ["Ce", "3b", 0, 0, 0.5], ["Te", "6c", 0, 0, 0.233], ["Te", "18h", 0.1656, 0.8344, 0.566]], "relaxed_in": "r²SCAN+rVV10", "starting_structure": "a calculated one from the Alexandria database"}, "ground_state": {"method": "r²SCAN+rVV10", "program": "dft", "energy_above_hull_meV_per_atom": 0, "magnetic_order": "ferromagnetic", "kind_of_order_is_decided_in_this_method": false}, "notes_on_the_results": {"notes": ["In 10²¹ V/m², Vzz comes out as +1.51 (asymmetry 0.00) at Ce. That isn't given as a value, since the f shell may be partly filled, and this calculation can't be relied on for which of its orbitals are filled.", "Among the atoms of La, Vzz lies along 3 different directions.", "The remaining notes are on the crystal's structure and ground state.", "The magnetic order is undecided, since the lowest states are too close to rank with confidence. The spins lie 9.4 Å or more apart and hardly couple, so they would be paramagnetic at all but the lowest temperatures.", "Beside the open 4f shell of trivalent Ce, the gap in r²SCAN+rVV10 usually opens at the 4f levels, and one of this size was typically a third of HSE06's in our tests."]}, "run_times": {"this_property": ["r²SCAN+rVV10 single point with electric field gradients (16 atoms, 4×4×4 k-mesh, spin-polarised): 70 s on 16 vCPUs (Intel Xeon)."]}}